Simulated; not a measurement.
{"formula": "Ba2CdZnSb2F2", "space_group": "P-4m2", "property": "refractive index and optical absorption", "method": {"name": "r²SCAN with spin–orbit coupling, by independent particles, with the shift that would give HSE06's gap without the coupling, and without excitons, local fields or phonons", "program": "dft"}, "notes": ["Optical spectrum by independent particles, in the DFT code with r²SCAN and spin–orbit coupling, on the structure that r²SCAN+rVV10 relaxed, without excitons, local fields or phonons. Each transition is smeared by 0.1 eV, which limits how well an onset is placed.", "The remaining notes are on the crystal's structure and ground state.", "With spin–orbit coupling a gap in r²SCAN+rVV10 is usually too narrow, so it needn't be nearer the real one than the gap without."], "caution": "Some of these results are doubtful; see the notes after them.", "structure": {"cell": {"a": 4.517, "c": 9.668}, "sites": [["Ba", "2g", 0, 0.5, 0.3555], ["Cd", "1a", 0, 0, 0], ["Zn", "1b", 0.5, 0.5, 0], ["Sb", "2g", 0, 0.5, 0.8218], ["F", "1c", 0.5, 0.5, 0.5], ["F", "1d", 0, 0, 0.5]], "relaxed_in": "r²SCAN+rVV10", "starting_structure": "a calculated one from the Open Quantum Materials Database"}, "values": {"refractive_index_at_589_nm": null, "onset_of_direct_absorption_at_1_per_μm_eV": null}, "ground_state": {"method": "r²SCAN+rVV10", "program": "dft", "energy_above_hull_meV_per_atom": 15, "magnetic_order": "none"}, "notes_on_the_results": {"notes": ["Since the unshifted direct gap with the coupling is so narrow, none of the figures in these notes is given as a value.", "Every transition is moved up by 0.33 eV, which without the coupling would make the least direct gap 0.48 eV, as in HSE06. The coupling narrows r²SCAN's least direct gap by 0.13 eV, to 0.01 eV, which the shift makes 0.34 eV. It narrows r²SCAN's band gap by 0.14 eV, and the same change turns the 0.48 eV in HSE06 into 0.34 eV.", "Averaged over polarisations, absorption reaches 1 per μm (10⁴ cm⁻¹) at 0.34 eV, which is at the band gap of 0.34 eV, and 10 per μm at 2.53 eV. At 589 nm (2.10 eV) it is 1.2 per μm. The value at 589 nm is rough: near that height above the edge, a sum on this k-mesh without the coupling is up to 40% off the converged absorption. The absorption that is given below without the coupling is the converged one.", "Some polarisation reaches 1 per μm at 0.34 eV, but from 0.57 to 2.03 eV none does, and only at 2.38 eV do they all. So no spread is given. By axis, it is first reached at 0.34 eV across c and 2.38 eV along c. In between, the strongest absorption falls back to 0.07 per μm, at 1.11 eV.", "Up to 7 eV, the mean ε₂, smoothed by 0.1 eV, has peaks of 15 at 3.2 eV and 17 at 4.1 eV.", "With the ions held, the mean permittivity is 11.41 in the static limit, for a long-wave index of 3.38 and a birefringence of 0.869. At 589 nm the mean refractive index is 3.50 (3.70 across c and 3.05 along c), with a birefringence of 0.656. That photon's energy lies above the direct gap, so the index there is the real part of a complex one, and can change fast with the wavelength. The mean index rises by 0.6623 from 656 to 486 nm, for an Abbe number of 3.8, which doesn't count, since the crystal absorbs at or near those wavelengths.", "Sunlight (AM1.5G) offers 68.1 mA/cm² above the band gap of 0.34 eV, of which a film 500 nm thick on a mirror, with no reflection at its front, absorbs 23.3. With only the radiative loss of a perfect absorber with that gap, the film's efficiency would be 1.8%.", "Without the coupling, by the same functional and shift, absorption would reach 1 per μm at 2.22 eV, which is 1.74 eV above its band gap of 0.48 eV; the spread between polarisations would be 0.29 eV; at 589 nm the absorption would be 0.51 per μm and the index 3.48; the film's efficiency would be 2.7%.", "The shift exceeds the unshifted direct gap with the coupling, so the strength of the absorption near the edge is uncertain. With the coupling the unshifted direct gap is under 0.15 eV. In this sum one k-point at so narrow a gap stands for its whole cell of the mesh, or is missed, so the absorption near the edge and the permittivity can be out several times over.", "The remaining notes are on the crystal's structure and ground state.", "In r²SCAN+rVV10, a gap as narrow as this crystal's is often half the real one, or less."], "on_the_method": {"known_error": "Our tests don't cover a spectrum that fails its checks."}}, "run_times": {"this_property": ["r²SCAN single point, 2 runs (8 atoms): 9 s (75 k-points) and 10 s (192 k-points) on 4 vCPUs (Intel Xeon).", "r²SCAN single point with band energies, 4 runs (8 atoms, 128 k-points): from 8 s (bands at 4 k-points) to 41 s (bands at 72 k-points) on 4 vCPUs (Intel Xeon), summing to 84 s.", "HSE06 single point (8 atoms, 72 k-points): 16 s on 16 vCPUs (Intel Xeon).", "HSE06 single point with band energies, 5 runs (8 atoms, 72 k-points): from 18 s (bands at 6 k-points) to 68 s (bands at 3 k-points) on 16 vCPUs, summing to 2.6 min.", "r²SCAN+SOC single point with band energies (8 atoms, 72 k-points, with a search for the band edges over many further k-points): 73 s on 16 vCPUs (Intel Xeon).", "r²SCAN+SOC ground state and band symmetries (8 atoms, 144 k-points): 81 s on 16 vCPUs (Intel Xeon).", "r²SCAN+SOC single point with independent-particle optics (8 atoms, 128 k-points, 8,192-point k-mesh for the optics, 190 bands): 13 min on 16 vCPUs (Intel Xeon).", "r²SCAN single point with independent-particle optics (8 atoms, 128 k-points, 8,192-point k-mesh for the optics, 95 bands): 2.7 min on 16 vCPUs (Intel Xeon).", "r²SCAN single point with independent-particle optics (8 atoms, 192 k-points, 48-point k-mesh for the optics, 95 bands, k·p interpolation between the k-points): 52 s on 4 vCPUs (Intel Xeon).", "Together these used 5.8 vCPU-hours."]}}